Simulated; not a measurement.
{"formula": "CoFeAlS4", "space_group": "P4_122", "property": "band gap and magnetic moments under pressure", "method": {"name": "r²SCAN, from cells of slightly less and more volume with the shape and atoms relaxed, at 0 K", "program": "dft", "known_error": "In our tests of r²SCAN on nine mostly stiff crystals without moments, the gap's dE/d ln V was on average 1.0 eV from the measured one and its dE/dP 7 meV per GPa, though a soft crystal's error per GPa can be many times that, and those tests say nothing of a magnet's slopes."}, "notes": ["The remaining notes are on the crystal's structure and ground state.", "r²SCAN's large moments can open a gap in a chalcogenide or pnictide of Fe, Co or Ni that is really a metal, as FeSe is, though a real gap may also be over twice as wide.", "r²SCAN can choose the wrong magnetic order, or give one to a crystal that really has none."], "caution": "Some of these results are doubtful; see the notes after them.", "structure": {"cell": {"a": 6.932, "c": 9.69}, "sites": [["Co", "4a", 0, 0.244, 0], ["Fe", "4c", 0.2494, 0.2494, 0.375], ["Al", "4b", 0.5, 0.2419, 0], ["S", "8d", 0.0182, 0.2363, 0.7643], ["S", "8d", 0.2403, 0.4728, 0.996]], "relaxed_in": "r²SCAN", "starting_structure": "a calculated one from the Open Quantum Materials Database"}, "values": {"gap_slope_with_pressure_meV_per_GPa": -9.0, "gap_slope_with_log_volume_eV": 0.9, "least_direct_gap_slope_with_log_volume_eV": 0.85, "log_moment_slope_with_log_volume": 0.28, "hydrostatic_bulk_modulus_GPa": 99.9}, "ground_state": {"method": "r²SCAN", "program": "dft", "energy_above_hull_meV_per_atom": 15, "band_gap_eV": 0.45, "magnetic_order": "antiferromagnetic"}, "notes_on_the_results": {"notes": ["With 2% less and more volume (steps of 0.02 in ln V), and the shape and atoms relaxed, in the same magnetic order, the pressure changes by +2.08 and −1.92 GPa, which is a bulk modulus of 99.9 GPa. Each 1% of volume changes a by 0.32% and c by 0.35%.", "The r²SCAN gap changes by −18 meV when squeezed and by +18 meV when stretched, so dE/d ln V is 0.90 eV and dE/dP is −9.0 meV per GPa.", "The least direct gap changes by −17 meV when squeezed and by +17 meV when stretched, so its dE/d ln V is 0.85 eV and its dE/dP is −8.5 meV per GPa.", "The integral of the spin density's size, which is 0.55 μB per atom, changes by −0.59% when squeezed and by +0.54% when stretched, so d ln m/d ln V is 0.28.", "A slope of under 1 eV in the volume is within the method's error, so even its sign is unsure."]}, "run_times": {"this_property": ["r²SCAN relaxation in a fixed cell, 6 runs (56 atoms, 48 k-points, spin-polarised): from 3.0 min to 9.1 min (both of those: 3 steps) on 16 vCPUs, summing to 35 min.", "r²SCAN single point with band energies, 3 runs (56 atoms, 48 k-points, spin-polarised): from 1.8 min (bands at 20 k-points) to 2.0 min (bands at 21 k-points) on 16 vCPUs (AMD EPYC), summing to 5.6 min.", "Together these used 11 vCPU-hours."]}}